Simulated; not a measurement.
{"defect": "N in place of Si", "place": "0.3 Å into the Si₀.₇₅Ge₀.₂₅ from interface 1, the (001) interface of Si₀.₇₅Ge₀.₂₅ under Si", "stack": "Si₀.₇₅Ge₀.₂₅ on Si(001)", "series": ["N on the Si site of Si₀.₇₅Ge₀.₂₅ in a stack of Si₀.₇₅Ge₀.₂₅ on Si(001), by its depth at interface 1, the (001) interface of Si₀.₇₅Ge₀.₂₅ under Si"], "model": "The clean cell has 240 atoms and is 12.2 × 12.2 Å in the plane. It repeats 17 Å of Si₀.₇₅Ge₀.₂₅ and 16 Å of Si, with no vacuum. The cell is a coherent (001) superlattice of 17 Å of Si₀.₇₅Ge₀.₂₅ and 16 Å of Si, with Si's r²SCAN lattice constant in the plane (a = 5.444 Å). The Si₀.₇₅Ge₀.₂₅ is compressed by 0.9%. The alloy is quasi-random, with nearly its mean composition in each plane, and its band edges are those of a small cell that was chosen to match larger random ones'. It was built from the ideal lattices, and r²SCAN relaxed its atoms and, with the alloy ordered, its period.", "method": "Plane-wave PAW DFT in our DFT code, with waves that fade out about a cutoff of 510 eV and end at 561, the one k-point (¼, ¼, ¼) and 0.01 eV of Gaussian smearing. The meta-GGA r²SCAN and the screened hybrid HSE06 each relaxed all the atoms, at a fixed lattice. The learned potential PET-MAD, which knows no charge, relaxed 48 starts near this site and proposed 14 forms. Rough neutral single points, and then the relaxed states' orbitals, suggested which charges could be stable with the Fermi level between about -0.3 and 1.1 eV on HSE06's scale below. No charge past ±4 was tried, nor past ±2 in a cell that differs from the clean one only by an O atom or an added H. r²SCAN relaxed the likeliest forms, and some that were built by rule, with the charge +1, 0 or −1. In each charge that it held, it also relaxed any new form among the lowest two that another learned potential found from those forms and 32 or more distortions. That search had two rounds, whose starts and forms are counted together, repeats included. The second had more and other distortions, and handed up to twice as many forms to r²SCAN. HSE06 relaxed the lowest of them and further starts, with the charge +1, 0 or −1. Each charge's lowest state was then solved again, in every functional, with a free spin and a search for lower electronic states. A charge counts only if it stays at the defect. Its periodic images are removed by this study's own solution of Komsa and Pasquarello's model, with a Gaussian charge and a fitted dipole between layers of calculated permittivity, lined up at the far atoms. As a check, HSE06 relaxed each state again in a cell of twice the area, without that search. A layer's band edges are calculated apart, in the same functional on a k-mesh, and lined up by the potential at its inner atoms. They are the bulk material's, and lack a thin layer's confinement, though a monolayer's are those of the lone sheet. A crystal's have r²SCAN's shift from spin–orbit coupling, which nothing else has, and a glass's lie in the tails of its bands. No energy has vibrations or temperature.", "known_errors": "Against 10 measured levels of dangling bonds at Si and SiC under SiO₂, HSE06 was 0.58 eV off on average (28% of the gap). That failed our check, as it did no better between like cases than predicting no change. On Si its +1/0 levels were on average 0.31 eV too low (28%), and its 0/−1 levels 0.13 eV too high (12%). On SiC those of a C adatom over a second-layer C, which may not be the measured centre, were 2.01 eV too high (62%). Against 46 measured levels of main-group defects in bulk crystals, placed in the middle of such stacks' channels, HSE06 gave a value for 43, and was 0.13 eV off on average (7% of the gap). That missed our marks, but beat predicting no change between like cases. Against 24 measured levels of transition metals placed likewise, HSE06 was 0.18 eV off on average (13% of the gap). That passed our check. Against 7 measured valence offsets of heterojunctions, HSE06 was 0.12 eV off on average (23% of their size). That missed our marks, but beat predicting no change between like cases. HSE06's isotropic hyperfine couplings were a median of 22% from 9 measured ones. That missed our marks, but beat predicting no change between like cases. This stack's HSE06 barrier for holes from Si₀.₇₅Ge₀.₂₅ into Si, as a mean over its interfaces, is 0.04 eV (21%) over the median of 4 laboratories' measurements. A 4×4 k-mesh moved r²SCAN's formation energies of seven defects by up to 0.03 eV (about 1%) in a stack on Si that is 12 Å wide, and a Si vacancy's by 0.18 eV (about 5%) in one of 11 Å. The search for forms had one round unless the method says two, and it can miss a lower one, above all in a glass. After one round, a harder search put some charge over 0.1 eV lower in r²SCAN in 18 of 70 random defects, by 0.55 eV on average (19% of those formation energies) and up to 1.3. After two, a third round did so in 8 of 50 others, by 0.47 eV on average (23% of those formation energies) and up to 1.0. A state with fewer than two unpaired electrons had our DFT code's light search for lower electronic states, and its standard one lowered none of 180 such states. In 139 defects, VASP's r²SCAN levels on the same structures differed by 0.02 eV on average (0.8% of the first layer's HSE06 gap).", "conventions": "Edges, levels and orbitals count from each functional's own valence edge of Si₀.₇₅Ge₀.₂₅, where that layer comes nearest to the defect. A formation energy has the Fermi level there, and exchanges atoms with N₂ molecules and Si. A solid element has its r²SCAN structure, a dense k-mesh, and no spin unless it's Cr, Mn, Fe, Co or Ni. Atoms keep their numbers in the clean stack. The near atoms' places count from the defect's centre, with z across the layers. Each is at its periodic image nearest that, so a bond may cross the cell's edge. An IAO charge is an atom's charge in our DFT code's intrinsic atomic orbitals. A distortion includes any shift of whole layers against each other, which so small a cell can exaggerate.", "the_site_in_the_clean_stack_in_HSE06": {"atoms": [{"atom": "Si117", "bonds_angstrom": ["Si 2.349", "Si 2.350", "Si 2.354", "Ge 2.396"], "bond_angles_degrees": [108.0, 108.8, 109.1, 109.6, 110.5, 110.8], "iao_charge": 0.02}]}, "band_edges_eV": {"HSE06": {"Si₀.₇₅Ge₀.₂₅": {"valence": 0.0, "conduction": 0.91}, "Si": {"valence": -0.26, "conduction": 0.86}}, "HISS": {"Si₀.₇₅Ge₀.₂₅": {"valence": 0.0, "conduction": 1.17}, "Si": {"valence": -0.28, "conduction": 1.12}}, "TASK": {"Si₀.₇₅Ge₀.₂₅": {"valence": 0.0, "conduction": 0.83}, "Si": {"valence": -0.25, "conduction": 0.75}}, "r²SCAN": {"Si₀.₇₅Ge₀.₂₅": {"valence": 0.0, "conduction": 0.57}, "Si": {"valence": -0.24, "conduction": 0.52}}, "G₀W₀ from HSE06, in the bulk crystal, on HSE06's scale, with no like correction to the defect's levels": {"known_error": "G₀W₀'s edges aren't shown to be better than the hybrids'. It has no vertex terms or vibrations, its gap of Si is 1.41 eV, or 26% over the 1.12 measured at room temperature, and a start from r²SCAN made seven crystals' gaps 6 to 15% narrower.", "Si₀.₇₅Ge₀.₂₅": {"valence": -0.55, "conduction": 0.62}, "Si": {"valence": -0.81, "conduction": 0.6}}}, "lowest held charges as the Fermi level rises through the gap of Si₀.₇₅Ge₀.₂₅": {"HSE06": ["+1", "0", "−1"], "HISS": ["+1", "0", "−1"], "TASK": ["0", "−1"], "r²SCAN": ["0", "−1"]}, "charge_transition_levels": [{"charges": "+1/0", "eV": {"HSE06": 0.04, "HISS": 0.12, "TASK": -0.19, "r²SCAN": -0.18}, "against Si₀.₇₅Ge₀.₂₅": {"in the gap": ["HSE06", "HISS"], "under the valence edge": ["TASK", "r²SCAN"]}, "in_HSE06": {"both_charges_can_be_the_lowest": true, "mass_weighted_distortion_angstrom_root_u": 1.9, "from the edges of Si₀.₇₅Ge₀.₂₅, eV": {"over_valence": 0.04, "under_conduction": 0.87}, "from the edges of Si, eV": {"over_valence": 0.3, "under_conduction": 0.83}, "at the fixed atoms of charge +1": {"vertical_level_eV": 0.21, "relaxation_energy_eV": 0.17}, "at the fixed atoms of charge 0": {"vertical_level_eV": -0.15, "relaxation_energy_eV": 0.19}, "eV in a cell of twice the area": 0.02}}, {"charges": "0/−1", "eV": {"HSE06": 0.58, "HISS": 0.84, "TASK": 0.47, "r²SCAN": 0.34}, "against Si₀.₇₅Ge₀.₂₅": {"in the gap": ["HSE06", "HISS", "TASK", "r²SCAN"]}, "in_HSE06": {"both_charges_can_be_the_lowest": true, "mass_weighted_distortion_angstrom_root_u": 3.1, "from the edges of Si₀.₇₅Ge₀.₂₅, eV": {"over_valence": 0.58, "under_conduction": 0.34}, "from the edges of Si, eV": {"over_valence": 0.84, "under_conduction": 0.29}, "at the fixed atoms of charge 0": {"vertical_level_eV": 0.79, "relaxation_energy_eV": 0.22}, "at the fixed atoms of charge −1": {"vertical_level_eV": 0.26, "relaxation_energy_eV": 0.32}, "eV in a cell of twice the area": 0.58}}], "U = E(q+1) + E(q−1) − 2E(q), in eV, by q": {"0": {"HSE06": 0.54, "HISS": 0.72, "TASK": 0.66, "r²SCAN": 0.52}}, "charge_states": [{"charge": "+1", "formation_energy_eV": {"HSE06": 1.47, "HISS": 1.55, "r²SCAN": 1.42}, "in_HSE06": {"net_spin_moment_mu_B": 0, "atoms": [{"atom": "N241", "bonds_angstrom": {"Si121": 1.866, "Si127": 1.868, "Si102": 1.869}, "bond_angles_degrees": [115.1, 116.1, 116.3], "iao_charge": -0.92}], "new_bonds_angstrom": {"Si102–N241": 1.87, "Si121–N241": 1.87, "Si127–N241": 1.87}, "largest_move_of_a_host_atom_angstrom": {"within 5 Å": 0.41, "beyond": 0.13}, "localised_orbitals": [{"eV": 0.23, "spin": "both", "filling": 0.0, "share_on_the_near_atoms": 0.55, "largest_shares": {"Ge106": 0.34, "N241": 0.07}}], "included_correction_for_periodic_images_eV": 0.04, "near_atoms_angstrom": {"N241": [0.05, -0.16, -0.12], "Si121": [-1.36, -0.86, 0.87], "Si127": [1.62, 0.16, 0.85], "Si102": [-0.38, 1.12, -1.41], "Ge106": [0.82, -2.49, -1.89], "Si112": [-1.08, 3.12, -0.31], "Si137": [1.31, 1.98, 2.35], "Si132": [-2.25, 0.78, 2.36], "Si114": [3.63, 0.75, -0.36], "Si134": [2.47, -1.61, 2.28], "Si136": [-1.0, -2.78, 2.28], "Si97": [1.33, 1.84, -2.96], "Ge111": [-3.35, -1.64, -0.34], "Si92": [-2.19, 0.69, -2.97], "Si122": [0.73, 3.84, 1.02], "Si142": [-0.48, 1.41, 3.76], "Si130": [-2.91, 2.61, 1.07]}}, "change of HSE06's formation energy in a cell of twice the area, eV": 0.02}, {"charge": "0", "formation_energy_eV": {"HSE06": 1.51, "HISS": 1.67, "r²SCAN": 1.25}, "in_HSE06": {"net_spin_moment_mu_B": 1, "atoms": [{"atom": "N241", "bonds_angstrom": {"Si121": 1.832, "Si127": 1.835, "Si102": 1.84}, "bond_angles_degrees": [118.0, 118.5, 118.8], "iao_charge": -0.95}, {"atom": "Ge106", "bonds_angstrom": {"Si96": 2.369, "Si94": 2.371, "Si113": 2.376}, "bond_angles_degrees": [111.6, 112.0, 112.1], "iao_charge": -0.1, "iao_charge_in_the_clean_stack": -0.09}], "new_bonds_angstrom": {"Si102–N241": 1.84, "Si121–N241": 1.83, "Si127–N241": 1.84}, "largest_move_of_a_host_atom_angstrom": {"within 5 Å": 0.42, "beyond": 0.14}, "hirshfeld_spins": {"Ge106": 0.46}, "hyperfine_couplings_MHz": [{"atom": "Ge106", "isotope": "Ge-73", "isotropic": -111.8, "principal_values": [-162.0, -86.7, -86.6]}, {"atom": "N241", "isotope": "N-14", "isotropic": 30.6, "principal_values": [27.7, 27.7, 36.3]}, {"atom": "Ge86", "isotope": "Ge-73", "isotropic": -12.6, "principal_values": [-16.2, -11.0, -10.5]}, {"atom": "Si113", "isotope": "Si-29", "isotropic": 6.3, "principal_values": [1.1, 8.2, 9.8]}], "included_correction_for_periodic_images_eV": 0.0, "near_atoms_angstrom": {"N241": [0.0, 0.0, 0.0], "Si121": [-1.38, -0.81, 0.9], "Si127": [1.6, 0.2, 0.88], "Si102": [-0.4, 1.16, -1.38], "Ge106": [0.79, -2.38, -1.82], "Si112": [-1.09, 3.16, -0.31], "Si137": [1.32, 2.01, 2.37], "Si132": [-2.27, 0.8, 2.39], "Si114": [3.62, 0.74, -0.36], "Si134": [2.46, -1.6, 2.27], "Si136": [-1.0, -2.76, 2.27], "Si97": [1.33, 1.83, -2.96], "Ge111": [-3.34, -1.63, -0.34], "Si92": [-2.18, 0.68, -2.96], "Si122": [0.73, 3.85, 1.02], "Si142": [-0.48, 1.43, 3.77], "Si130": [-2.92, 2.62, 1.07], "Si113": [1.39, -4.15, -0.35], "Si96": [-1.11, -2.92, -3.13], "Si94": [2.63, -1.7, -3.16]}}, "change of HSE06's formation energy in a cell of twice the area, eV": 0.0, "higher_forms_without_the_electronic_search": {"r²SCAN": [{"eV_higher": 0.42, "net_spin_moment_mu_B": 1, "new_bonds_angstrom": {"Ge106–N241": 2.02, "Si121–N241": 1.81, "Si127–N241": 1.81}}, {"eV_higher": 0.48, "net_spin_moment_mu_B": 1, "new_bonds_angstrom": {"Si102–N241": 1.82, "Ge106–N241": 2.02, "Si121–N241": 1.81}}]}}, {"charge": "−1", "formation_energy_eV": {"HSE06": 2.09, "HISS": 2.51, "r²SCAN": 1.59}, "in_HSE06": {"net_spin_moment_mu_B": 0, "atoms": [{"atom": "N241", "bonds_angstrom": {"Si121": 1.811, "Si127": 1.816, "Si102": 1.826}, "bond_angles_degrees": [119.7, 120.1, 120.1], "iao_charge": -0.99}], "new_bonds_angstrom": {"Si102–N241": 1.83, "Si121–N241": 1.81, "Si127–N241": 1.82}, "largest_move_of_a_host_atom_angstrom": {"within 5 Å": 0.43, "beyond": 0.16}, "included_correction_for_periodic_images_eV": 0.03, "near_atoms_angstrom": {"N241": [-0.06, 0.17, 0.13], "Si102": [-0.4, 1.17, -1.36], "Si127": [1.59, 0.22, 0.89], "Si121": [-1.39, -0.77, 0.92], "Ge106": [0.73, -2.13, -1.67], "Si112": [-1.09, 3.17, -0.32], "Si137": [1.32, 2.03, 2.38], "Si132": [-2.29, 0.81, 2.4], "Si114": [3.6, 0.71, -0.37], "Si134": [2.45, -1.6, 2.25], "Si136": [-1.0, -2.76, 2.25], "Si97": [1.33, 1.8, -2.95], "Ge111": [-3.32, -1.63, -0.35], "Si92": [-2.17, 0.66, -2.96], "Si122": [0.73, 3.86, 1.02], "Si142": [-0.48, 1.44, 3.76], "Si130": [-2.92, 2.63, 1.06]}}, "change of HSE06's formation energy in a cell of twice the area, eV": 0.01, "higher_forms_without_the_electronic_search": {"r²SCAN": [{"eV_higher": 0.53, "net_spin_moment_mu_B": 0, "new_bonds_angstrom": {"Ge106–N241": 2.0, "Si121–N241": 1.79, "Si127–N241": 1.79}}, {"eV_higher": 0.61, "net_spin_moment_mu_B": 0, "new_bonds_angstrom": {"Si102–N241": 1.79, "Ge106–N241": 1.99, "Si121–N241": 1.8}}]}}], "agreement_of_the_functionals": {"formation_energies_of_one_sign": "3 of 3"}, "run_times": ["r²SCAN relaxation in our DFT code (240 atoms): 38 s on 16 vCPUs (AMD EPYC).", "search of the defect's forms with the learned potential PET-MAD, 2 runs (240 atoms): 243 to 276 s each on 16 vCPUs (Intel Xeon).", "r²SCAN single point with a search for lower states in our DFT code (240 atoms): 121 s on 16 vCPUs (AMD EPYC).", "r²SCAN rough single points on the proposed forms in our DFT code, 2 runs (240 atoms): 72 to 76 s each on 16 vCPUs (AMD EPYC, Intel Xeon).", "r²SCAN relaxation in our DFT code, 23 runs (240 atoms): 10 to 20 s each on one H100.", "relaxations with a learned potential, and not DFT, 6 runs (240 atoms): 6 to 13 s each on one shared H100.", "r²SCAN single point with a search for lower states in our DFT code, 3 runs (240 atoms): 12 to 15 s each on one H100.", "HSE06 relaxation in our DFT code, 2 runs (240 to 480 atoms): 15 to 34 s each on one H200.", "HSE06 single point with a search for lower states in our DFT code (240 atoms): 36 s on one H200.", "HSE06 relaxation in our DFT code, 6 runs (240 to 480 atoms): 16 to 59 s each on one H100.", "HSE06 single point with a search for lower states in our DFT code, 7 runs (240 atoms): 38 to 50 s each on one H100.", "HISS single point with a search for lower states in our DFT code, 3 runs (240 atoms): 57 to 66 s each on one H100.", "HISS single point with a search for lower states in our DFT code (240 atoms): 59 s on one H200.", "TASK single point with a search for lower states in our DFT code, 3 runs (240 atoms): 12 to 16 s each on one H100.", "TASK single point with a search for lower states in our DFT code (240 atoms): 140 s on 16 vCPUs (AMD EPYC)."]}